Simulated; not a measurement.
{"formula": "RuAl", "space_group": "Pm-3m", "property": "relaxed structure and ground state", "method": {"name": "r²SCAN+D3", "program": "dft", "in_general": "The crystal is relaxed with density functional theory in a plane-wave PAW code, using r²SCAN+D3, with spin. That is r²SCAN, a meta-GGA functional, with the D3(BJ) correction for dispersion forces. DFT starts from a learned potential's guess (PET-MAD or PET-OMat) where that lies near the starting structure, and from the starting structure too where the guess goes far. A few collinear magnetic orders are tried wherever a moment survives, and the relaxation keeps the starting symmetry unless such an order lowers it. All this is at 0 K, for perfectly ordered crystals, without zero-point energy, spin–orbit coupling or a Hubbard U. D3 adds an attraction between pairs of atoms, whose strength goes by their elements and their numbers of neighbours. It is used with Becke–Johnson damping and without its three-body term. D4 has one, but its pair terms differ too, since they depend on charges and have other fitted numbers. In the binding between layers, chains or molecules, that difference outweighed the triples in about half of 38 crystals that we compared. For some elements the pairs' strength can change abruptly with the number of neighbours, which put steps of up to 75 meV per atom in the energies of their measured crystals as we scaled the cells. Such steps turned up with Cr, Mn, Fe, Co, Ni, Ge, Mo, Tc, Ru, Pd, In, Sn, W, Re, Tl and Pb, though seldom with some of them."}, "notes": ["The dispersion term of r²SCAN+D3 can change abruptly with an atom's number of neighbours. As we scaled measured crystals' cells, this put steps of up to 7 meV per atom in the energies of some with Ru. We didn't check this crystal or its elements' references for such a step. One could make its cell and energy wrong."], "structure": {"cell": {"a": 2.969}, "sites": [["Ru", "1a", 0, 0, 0], ["Al", "1b", 0.5, 0.5, 0.5]], "relaxed_in": "r²SCAN+D3", "starting_structure": "a measured one from the Crystallography Open Database", "before_relaxation": {"space_group": "Pm-3m", "cell": {"a": 2.992}, "sites": [["Ru", "1a", 0, 0, 0], ["Al", "1b", 0.5, 0.5, 0.5]]}}, "values": {"volume_Å3_per_atom": 13.08, "density_g_per_cm3": 8.13, "formation_energy_eV_per_atom": -0.727, "band_gap_eV": 0.0, "magnetic_order": "none"}, "measured": ["Measured at an unlisted temperature: a = 2.992 Å (Acta Metallurgica 41, 863, 1993; COD 1527371). The relaxed volume is 2.3% smaller."], "notes_on_the_results": {"notes": ["Relaxed RuAl: space group Pm-3m, 2 atoms in the primitive cell, 13.08 Å³ per atom, 8.13 g/cm³", "Neighbours: Ru has 8 Al at 2.57 Å and 6 Ru at 2.97 Å. Al has 8 Ru at 2.57 Å and 6 Al at 2.97 Å.", "Formation energy: −0.727 eV per atom, from hcp Ru (space group P6_3/mmc) and fcc Al (space group Fm-3m).", "Magnetism: no moments. No lower state came from starting with parallel or opposed spins.", "Band gap (r²SCAN+D3): none, so it is a metal. The density of states at the Fermi level, averaged over about 0.1 eV, is 0.76 per eV per atom."]}, "run_times": {"this_calculation": ["r²SCAN+D3 single point, 7 runs: from 1 s (2 atoms, 2,048 k-points, light settings) to 15 s (4 atoms, 1,024 k-points, spin-polarised, light settings) on 4 vCPUs, summing to 51 s.", "r²SCAN+D3 relaxation, 2 runs (2 atoms, 4 steps): 8 s (3,456 k-points) and 16 s (8,788 k-points) on 4 vCPUs.", "r²SCAN+D3 single point with band energies (2 atoms, 13×13×13 k-mesh, bands at 288 k-points): 3 s on 4 vCPUs (Intel Xeon).", "s-dftd3, D3 dispersion energies at several volumes (2 atoms): 1 s on 4 vCPUs (Intel Xeon).", "Together these used 5.3 vCPU-minutes."]}}